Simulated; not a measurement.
{"film": "amorphous Si₂N₂O", "gas": "H₂", "bond": "Si–O", "reaction": "Si–O + H₂ → Si–H + H–O", "method": "Plane-wave PAW DFT in VASP 6.6.1, at Γ, in fixed periodic cells with one molecule and no spin. The learned potential PET-MAD, with D3(BJ), proposed paths from each bond's roomiest sides, chose the bonds that DFT repeats, and chose the optimiser's steps. r²SCAN+rVV10 converged every minimum and saddle on its own forces at 400 eV, and relaxed down both sides of each saddle. Vibrations, and the energies that an outcome or a doubt quotes, are also at those settings. The other energies are single points at those structures, at 600 eV and with harder PAW datasets for most non-metals, in r²SCAN+rVV10, r²SCAN, rev-vdW-DF2 and PBE0-D3(BJ), of which the last three may prefer other structures. The top and the products were also tried as a triplet and with opposed spins, in r²SCAN+rVV10.", "cells": "The film is modelled by 6 periodic cells, with no surface, which were chosen from 32 for a low energy, a wide gap and few dangling bonds. First the learned potential PET-MAD-S 1.6 quenched 1 from the melt at a median of about 60 K/ps, with springs to keep hot anions from pairing; learned NEP potentials quenched 5 from the melt at a median of about 4 K/ps and a chosen density, with springs against gas molecules, and the learned PET-MAD-S 1.6 annealed those. r²SCAN, in an earlier build of our DFT code, then aged each by keeping whichever of over 100 local disturbances lowered it, and r²SCAN+rVV10 relaxed it to zero stress. This record uses 3 of them, with their atoms relaxed again in VASP.", "atoms_in_a_cell": {"N": 44, "O": 22, "Si": 44}, "check_against_measurements": "These reactions missed our check against the literature, which is thin, and covers only H₂O and H₂ at Si–O, Ge–O, Si–Si and Si–N. With zero-point energies, r²SCAN+rVV10's lowest energies of reaction were 0.5 to 1.6 eV under four measured enthalpies, in silica, a sodium silicate and amorphous silicon, with one sign right. That mean error of 1.1 eV, or 530% of their size, misses both our first mark of 35% and the looser 0.3 eV that replaced it. Looking afterwards, we found each measured value between our lowest and typical ones, so these quickly made cells' most strained bonds are probably weaker than those that such measurements see. Only two of three measured orders were right, as H₂ came out harder to free from silicon than from its nitride. Two barriers met their mark of 25% on average, which says little: H₂'s release from silicon was 36% too high, and SiO₂'s typical barrier for H₂O matched a value that a model only extrapolates from the growth of cracks.", "known_errors": "In 14 such reactions of small molecules, all four functionals put the top too low against CCSD(T), by 0.16 to 0.23 eV on average (12 to 18%). So their agreement doesn't bound the error, and a rate may be 10³ to 10⁴ times too high at 25 °C, though tunnelling would raise the true one. Their energies of reaction were 0.03 to 0.05 eV off (4 to 8%). At 26 bonds in films, none of them a sulphide or selenide, our second DFT code agreed in r²SCAN+rVV10 to about 0.01 eV (1 to 2%). So did a 2×2×2 mesh, but for In₂O₃ and silicon's Si–Si, where it was 0.05 to 0.08 eV higher (3 to 13%). The search can miss the molecule's lowest pose near a bond, which leaves a barrier too low. The rest is by the learned potential. In a cell twice as wide, tops moved by 0.05 eV on average (3%) and products by 0.08 eV (13%), mostly down. The choice of random bonds leaves a typical value unsure by about 0.2 eV (11% of a top, and 27% of an energy of reaction), and a lowest value depends on these cells' few most strained bonds. In eight cases of silicon's compounds with no metal, a search with twice the effort moved no lowest or median top or energy of reaction by over 0.07 eV (7% of their mean size).", "definitions": "The molecule H–Y splits across one of the film's bonds M–X, to give M–Y and X–H. Here M is Si, X is O, and Y is the molecule's other H. Energies over the free gas include the strain of making room in a cell of fixed volume, which a surface would spare, and which can outweigh the bonds' own energies in a dense film or for a large molecule. The molecule reacts alone, inside the film. A second molecule, a surface, a charge or a radical can lower the barrier greatly. Other reactions, as where H goes to an atom that isn't bonded to M, weren't searched, and may be easier or end lower. These products too may lie lower once they have moved further apart. The top is the path's highest saddle, and the barrier counts from the lowest minimum found before it, which is usually the intact molecule near the bond or bound to M. Its way through the film to that minimum isn't included, and may be the slower step. The potential also proposed other forms of the molecule and of the products near the path's two ends, and the ways between those and the path weren't followed. The energy of reaction is that of the products' lowest form found. Where the film relaxed lower once the gas was taken away, energies count from that. Rates are for one bond, by harmonic transition-state theory, with no tunnelling or back reaction. Only the molecule, M, X and X's own H vibrate, none more softly than 60 cm⁻¹. A prefactor goes with the barrier as given, and so holds the zero-point term. The rate at 1 bar is the rate once there times the chance that a molecule is there, in equilibrium with an ideal gas, and free energies have each gas at 1 bar. The film needn't last at these temperatures.", "search": "The cells have 133 such bonds. The potential searched 24 at random, and 24 more whose tops or products were their cell's lowest in a quicker look at the rest. At the random ones it found a saddle at 22, products that didn't last at 1 and no path at 1. Those counts aren't DFT's.", "summary_eV": {"the lowest top over the free gas": {"r²SCAN+rVV10": 1.57, "r²SCAN": 1.7, "rev-vdW-DF2": 1.58, "PBE0-D3(BJ)": 1.52, "note": "M and X stay bonded."}, "the barrier at the bond with the lowest top": {"r²SCAN+rVV10": 1.69, "r²SCAN": 1.69, "rev-vdW-DF2": 1.69, "PBE0-D3(BJ)": 1.66, "note": "M and X stay bonded."}, "the lowest energy of reaction": {"r²SCAN+rVV10": -0.08, "r²SCAN": 0.04, "rev-vdW-DF2": 0.0, "PBE0-D3(BJ)": -0.23}, "a typical top over the free gas": {"r²SCAN+rVV10": 2.96, "r²SCAN": 3.08, "rev-vdW-DF2": 2.91, "PBE0-D3(BJ)": 2.83, "note": "It's over 3 bonds. M and X stay bonded at 1 of them."}, "a typical barrier": {"r²SCAN+rVV10": 2.79, "r²SCAN": 2.79, "rev-vdW-DF2": 2.71, "PBE0-D3(BJ)": 2.73, "note": "It's over 3 bonds. M and X stay bonded at 1 of them."}, "a typical energy of reaction": {"r²SCAN+rVV10": 2.08, "r²SCAN": 2.21, "rev-vdW-DF2": 2.03, "PBE0-D3(BJ)": 1.91, "note": "It's over 3 bonds. M and X stay bonded at 1 of them."}}, "methods_agree_on": {"the sign of the lowest energy of reaction": false, "the sign of a typical energy of reaction": true, "the order of the bonds' tops": true, "the order of their energies of reaction": true}, "bonds": [{"cell": 1, "atoms_M_and_X": [74, 63], "chosen_for": "a low top", "outcome": "The path has one saddle. M and X stay bonded in the products.", "over_the_free_gas_and_the_bare_film_eV": {"before the top": {"r²SCAN+rVV10": -0.12, "r²SCAN": 0.01, "rev-vdW-DF2": -0.11, "PBE0-D3(BJ)": -0.14}, "top": {"r²SCAN+rVV10": 1.57, "r²SCAN": 1.7, "rev-vdW-DF2": 1.58, "PBE0-D3(BJ)": 1.52}, "products": {"r²SCAN+rVV10": 0.39, "r²SCAN": 0.51, "rev-vdW-DF2": 0.44, "PBE0-D3(BJ)": 0.24}}, "barrier_eV": {"r²SCAN+rVV10": 1.69, "r²SCAN": 1.69, "rev-vdW-DF2": 1.69, "PBE0-D3(BJ)": 1.66}, "r²SCAN+rVV10": {"zero-point_energies_to_add_eV": {"before the top": 0.08, "top": 0.11, "products": 0.27}, "top's_imaginary_wavenumber_with_the_rest_of_the_film_held_per_cm": 1219, "bare_film": {"M's_neighbours_Å": "O 1.62, O 1.63, O 1.63, N 1.75", "X's_neighbours_Å": "Si 1.63, Si 1.67", "angles_at_X_from_M_degrees": [120], "distances_Å": {"M–X": 1.63}, "Bader_charges": {"M": 3.19, "X": -1.62}, "gap_at_Γ_eV": {"r²SCAN+rVV10": 4.11, "PBE0-D3(BJ)": 5.91}}, "before the top": {"distances_Å": {"M–X": 1.63, "M–Y": 3.17, "Y–H": 0.75, "X–H": 2.71}, "Bader_charges": {"M": 3.19, "X": -1.63, "Y": -0.03, "H": 0.03}, "Y's_neighbours_Å": "H 0.75", "gap_at_Γ_eV": {"r²SCAN+rVV10": 4.16, "PBE0-D3(BJ)": 5.95}}, "top": {"distances_Å": {"M–X": 1.8, "M–Y": 1.71, "Y–H": 1.0, "X–H": 1.25}, "Bader_charges": {"M": 3.16, "X": -1.55, "Y": -0.5, "H": 0.44}, "gap_at_Γ_eV": {"r²SCAN+rVV10": 4.22, "PBE0-D3(BJ)": 6.01}}, "products": {"distances_Å": {"M–X": 1.95, "M–Y": 1.48, "Y–H": 2.26, "X–H": 0.99}, "Bader_charges": {"M": 3.1, "X": -1.56, "Y": -0.65, "H": 0.68}, "Y's_neighbours_Å": "Si 1.48", "gap_at_Γ_eV": {"r²SCAN+rVV10": 4.23, "PBE0-D3(BJ)": 6.02}}, "atoms_about_M_at_the_top_Å": "Si(M) 0.00 0.00 0.00; O -1.21 -0.41 1.04; O 1.26 -0.14 1.06; H(Y) 0.80 -1.27 -0.81; N 0.24 1.61 -0.70; H(H) -0.07 -1.23 -1.29; O(X) -1.07 -0.47 -1.37; Si 1.13 1.25 -2.17; Si -2.45 0.66 1.19; Si 1.17 -0.36 2.66; Si -2.69 -0.71 -1.37; N 2.62 0.47 -1.87; O 0.38 0.39 -3.34; N -3.46 0.26 -0.16; O 3.54 -1.54 0.07; N -2.77 -2.39 -1.33; N -3.24 -0.09 -2.89", "rates": {"25 °C": {"log10_prefactor_per_s": 11.7, "log10_rate_once_there_per_s": -16.9, "log10_rate_at_1_bar_per_s": -20.8, "its_range_over_the_methods": [-22.9, -19.9], "free_energy_of_reaction_eV": 0.97}, "400 °C": {"log10_prefactor_per_s": 11.5, "log10_rate_once_there_per_s": -1.2, "log10_rate_at_1_bar_per_s": -5.5, "its_range_over_the_methods": [-6.4, -5.1], "free_energy_of_reaction_eV": 1.46}, "900 °C": {"log10_prefactor_per_s": 11.3, "log10_rate_once_there_per_s": 4.1, "log10_rate_at_1_bar_per_s": -0.3, "its_range_over_the_methods": [-0.8, -0.1], "free_energy_of_reaction_eV": 2.14}}}}, {"cell": 1, "atoms_M_and_X": [88, 50], "chosen_for": "being typical", "outcome": "The path has one saddle.", "over_the_free_gas_and_the_bare_film_eV": {"before the top": {"r²SCAN+rVV10": 0.06, "r²SCAN": 0.19, "rev-vdW-DF2": 0.1, "PBE0-D3(BJ)": 0.01}, "top": {"r²SCAN+rVV10": 2.84, "r²SCAN": 2.94, "rev-vdW-DF2": 2.86, "PBE0-D3(BJ)": 2.7}, "products": {"r²SCAN+rVV10": 1.82, "r²SCAN": 1.94, "rev-vdW-DF2": 1.83, "PBE0-D3(BJ)": 1.63}}, "barrier_eV": {"r²SCAN+rVV10": 2.77, "r²SCAN": 2.76, "rev-vdW-DF2": 2.76, "PBE0-D3(BJ)": 2.69}, "r²SCAN+rVV10": {"zero-point_energies_to_add_eV": {"before the top": 0.12, "top": 0.12, "products": 0.25}, "top's_imaginary_wavenumber_with_the_rest_of_the_film_held_per_cm": 885, "bare_film": {"M's_neighbours_Å": "O 1.64, N 1.71, N 1.76, N 1.82", "X's_neighbours_Å": "Si 1.64, Si 1.65", "angles_at_X_from_M_degrees": [157], "distances_Å": {"M–X": 1.64}, "Bader_charges": {"M": 3.13, "X": -1.64}, "gap_at_Γ_eV": {"r²SCAN+rVV10": 4.11, "PBE0-D3(BJ)": 5.91}}, "before the top": {"distances_Å": {"M–X": 1.64, "M–Y": 2.86, "Y–H": 0.74, "X–H": 2.75}, "Bader_charges": {"M": 3.13, "X": -1.64, "Y": 0.0, "H": -0.01}, "Y's_neighbours_Å": "H 0.74", "gap_at_Γ_eV": {"r²SCAN+rVV10": 4.14, "PBE0-D3(BJ)": 5.93}}, "top": {"distances_Å": {"M–X": 2.02, "M–Y": 1.64, "Y–H": 1.04, "X–H": 1.17}, "Bader_charges": {"M": 3.06, "X": -1.51, "Y": -0.54, "H": 0.46}, "gap_at_Γ_eV": {"r²SCAN+rVV10": 4.25, "PBE0-D3(BJ)": 6.04}}, "products": {"distances_Å": {"M–X": 2.3, "M–Y": 1.47, "Y–H": 2.63, "X–H": 0.97}, "Bader_charges": {"M": 2.98, "X": -1.48, "Y": -0.65, "H": 0.66}, "Y's_neighbours_Å": "Si 1.47", "gap_at_Γ_eV": {"r²SCAN+rVV10": 4.21, "PBE0-D3(BJ)": 6.0}}, "atoms_about_M_at_the_top_Å": "Si(M) 0.00 0.00 0.00; H(Y) -1.16 -0.45 -1.06; N 1.34 1.04 -0.34; N -1.24 1.20 0.41; H(H) -0.54 -1.28 -1.11; N -0.39 -0.93 1.52; O(X) 0.56 -1.66 -1.00; Si -1.76 0.08 1.61; Si 0.89 -2.14 -2.57; Si 3.41 -1.36 -1.07; O -0.03 -1.42 -3.73; N 2.53 -1.63 -2.65; N -3.81 -1.36 -1.00; O -2.22 -3.28 -1.55; N 0.32 -3.76 -2.60", "rates": {"25 °C": {"log10_prefactor_per_s": 12.6, "log10_rate_once_there_per_s": -34.3, "log10_rate_at_1_bar_per_s": -42.4, "its_range_over_the_methods": [-44.2, -40.1], "free_energy_of_reaction_eV": 2.37}, "400 °C": {"log10_prefactor_per_s": 12.4, "log10_rate_once_there_per_s": -8.4, "log10_rate_at_1_bar_per_s": -15.1, "its_range_over_the_methods": [-15.9, -14.1], "free_energy_of_reaction_eV": 2.84}, "900 °C": {"log10_prefactor_per_s": 12.2, "log10_rate_once_there_per_s": 0.3, "log10_rate_at_1_bar_per_s": -5.8, "its_range_over_the_methods": [-6.3, -5.2], "free_energy_of_reaction_eV": 3.47}}}}, {"cell": 2, "atoms_M_and_X": [68, 48], "chosen_for": "being typical", "outcome": "The path has one saddle.", "over_the_free_gas_and_the_bare_film_eV": {"before the top": {"r²SCAN+rVV10": 0.5, "r²SCAN": 0.62, "rev-vdW-DF2": 0.57, "PBE0-D3(BJ)": 0.41}, "top": {"r²SCAN+rVV10": 3.12, "r²SCAN": 3.24, "rev-vdW-DF2": 3.02, "PBE0-D3(BJ)": 2.98}, "products": {"r²SCAN+rVV10": 2.21, "r²SCAN": 2.34, "rev-vdW-DF2": 2.12, "PBE0-D3(BJ)": 2.08}}, "barrier_eV": {"r²SCAN+rVV10": 2.61, "r²SCAN": 2.63, "rev-vdW-DF2": 2.45, "PBE0-D3(BJ)": 2.58}, "r²SCAN+rVV10": {"zero-point_energies_to_add_eV": {"before the top": 0.16, "top": 0.16, "products": 0.25}, "top's_imaginary_wavenumber_with_the_rest_of_the_film_held_per_cm": 733, "bare_film": {"M's_neighbours_Å": "O 1.65, N 1.68, N 1.76, N 1.77", "X's_neighbours_Å": "Si 1.64, Si 1.65", "angles_at_X_from_M_degrees": [115], "distances_Å": {"M–X": 1.65}, "Bader_charges": {"M": 3.13, "X": -1.65}, "gap_at_Γ_eV": {"r²SCAN+rVV10": 3.6, "PBE0-D3(BJ)": 5.38}}, "before the top": {"distances_Å": {"M–X": 1.65, "M–Y": 2.9, "Y–H": 0.74, "X–H": 2.41}, "Bader_charges": {"M": 3.13, "X": -1.65, "Y": 0.01, "H": -0.02}, "Y's_neighbours_Å": "H 0.74", "gap_at_Γ_eV": {"r²SCAN+rVV10": 3.6, "PBE0-D3(BJ)": 5.37}}, "top": {"distances_Å": {"M–X": 1.93, "M–Y": 1.57, "Y–H": 1.19, "X–H": 1.07}, "Bader_charges": {"M": 3.05, "X": -1.56, "Y": -0.64, "H": 0.59}, "gap_at_Γ_eV": {"r²SCAN+rVV10": 3.38, "PBE0-D3(BJ)": 5.08}}, "products": {"distances_Å": {"M–X": 3.13, "M–Y": 1.47, "Y–H": 1.11, "X–H": 1.02}, "Bader_charges": {"M": 3.0, "X": -1.54, "Y": -0.66, "H": 0.61}, "Y's_neighbours_Å": "Si 1.47", "other_bonds_changed": {"made": {"O(X)–Si": 1}}, "gap_at_Γ_eV": {"r²SCAN+rVV10": 3.63, "PBE0-D3(BJ)": 5.41}}, "atoms_about_M_at_the_top_Å": "Si(M) 0.00 0.00 0.00; H(Y) 0.66 -0.43 1.36; N -1.15 0.96 0.82; N 1.50 0.91 -0.35; N -0.67 -0.22 -1.71; H(H) 0.57 -1.54 0.95; O(X) 0.15 -1.92 0.04; Si 1.66 2.10 0.88; Si 2.28 0.34 -1.76; Si -0.17 1.10 -2.68; Si 1.04 -2.54 -1.23; N 0.95 1.74 2.32; N 2.03 -1.37 -1.88; Si -0.94 1.73 2.46; Si -1.51 -1.71 -2.19; N -0.31 -2.40 2.71; N -0.33 -3.00 -2.18; N 1.79 -0.75 3.43; Si 1.22 0.90 3.72; N 2.06 -3.69 -0.49; Si -0.62 -3.94 2.01", "rates": {"25 °C": {"log10_prefactor_per_s": 12.5, "log10_rate_once_there_per_s": -31.7, "log10_rate_at_1_bar_per_s": -47.9, "its_range_over_the_methods": [-50.0, -45.6], "free_energy_of_reaction_eV": 2.76}, "400 °C": {"log10_prefactor_per_s": 12.4, "log10_rate_once_there_per_s": -7.2, "log10_rate_at_1_bar_per_s": -17.6, "its_range_over_the_methods": [-18.5, -16.6], "free_energy_of_reaction_eV": 3.26}, "900 °C": {"log10_prefactor_per_s": 12.3, "log10_rate_once_there_per_s": 1.1, "log10_rate_at_1_bar_per_s": -7.3, "its_range_over_the_methods": [-7.9, -6.7], "free_energy_of_reaction_eV": 3.93}}}}, {"cell": 2, "atoms_M_and_X": [72, 54], "chosen_for": "a low top", "outcome": "The path has one saddle. The products' lowest form is 0.13 eV under the path's own end. M and X stay bonded in the products.", "over_the_free_gas_and_the_bare_film_eV": {"before the top": {"r²SCAN+rVV10": 0.0, "r²SCAN": 0.12, "rev-vdW-DF2": 0.03, "PBE0-D3(BJ)": -0.04}, "top": {"r²SCAN+rVV10": 1.66, "r²SCAN": 1.79, "rev-vdW-DF2": 1.65, "PBE0-D3(BJ)": 1.6}, "products": {"r²SCAN+rVV10": 1.07, "r²SCAN": 1.2, "rev-vdW-DF2": 1.04, "PBE0-D3(BJ)": 0.97}}, "barrier_eV": {"r²SCAN+rVV10": 1.66, "r²SCAN": 1.67, "rev-vdW-DF2": 1.62, "PBE0-D3(BJ)": 1.64}, "r²SCAN+rVV10": {"zero-point_energies_to_add_eV": {"before the top": 0.12, "top": 0.13, "products": 0.25}, "top's_imaginary_wavenumber_with_the_rest_of_the_film_held_per_cm": 1187, "bare_film": {"M's_neighbours_Å": "O 1.64, N 1.72, N 1.73, N 1.75", "X's_neighbours_Å": "Si 1.64, Si 1.65", "angles_at_X_from_M_degrees": [115], "distances_Å": {"M–X": 1.64}, "Bader_charges": {"M": 3.14, "X": -1.64}, "gap_at_Γ_eV": {"r²SCAN+rVV10": 3.6, "PBE0-D3(BJ)": 5.38}}, "before the top": {"distances_Å": {"M–X": 1.64, "M–Y": 2.84, "Y–H": 0.75, "X–H": 2.69}, "Bader_charges": {"M": 3.13, "X": -1.64, "Y": 0.0, "H": -0.01}, "Y's_neighbours_Å": "H 0.75", "gap_at_Γ_eV": {"r²SCAN+rVV10": 3.63, "PBE0-D3(BJ)": 5.41}}, "top": {"distances_Å": {"M–X": 1.79, "M–Y": 1.66, "Y–H": 1.16, "X–H": 1.16}, "Bader_charges": {"M": 3.09, "X": -1.54, "Y": -0.59, "H": 0.51}, "gap_at_Γ_eV": {"r²SCAN+rVV10": 3.67, "PBE0-D3(BJ)": 5.45}}, "products": {"distances_Å": {"M–X": 1.84, "M–Y": 1.51, "Y–H": 2.89, "X–H": 1.0}, "Bader_charges": {"M": 3.05, "X": -1.57, "Y": -0.69, "H": 0.68}, "Y's_neighbours_Å": "Si 1.51", "gap_at_Γ_eV": {"r²SCAN+rVV10": 3.71, "PBE0-D3(BJ)": 5.48}}, "atoms_about_M_at_the_top_Å": "Si(M) 0.00 0.00 0.00; H(Y) 0.46 1.60 -0.07; N -1.02 0.33 1.37; N 1.64 -0.46 -0.44; O(X) -1.00 0.67 -1.33; H(H) -0.35 1.53 -0.91; N -0.40 -1.75 -0.25; Si 1.13 -2.06 -0.88; Si -2.51 -0.55 1.46; Si -2.68 0.65 -1.10; Si -0.83 1.60 2.49; N -3.18 -0.67 -0.18; O 0.70 2.10 2.65; O -3.01 2.06 -0.40; N 0.19 3.51 -2.12; O -3.31 0.62 -2.54", "rates": {"25 °C": {"log10_prefactor_per_s": 12.3, "log10_rate_once_there_per_s": -15.8, "log10_rate_at_1_bar_per_s": -22.7, "its_range_over_the_methods": [-24.9, -21.7], "free_energy_of_reaction_eV": 1.61}, "400 °C": {"log10_prefactor_per_s": 12.2, "log10_rate_once_there_per_s": -0.3, "log10_rate_at_1_bar_per_s": -6.5, "its_range_over_the_methods": [-7.4, -6.0], "free_energy_of_reaction_eV": 2.11}, "900 °C": {"log10_prefactor_per_s": 12.0, "log10_rate_once_there_per_s": 4.8, "log10_rate_at_1_bar_per_s": -1.0, "its_range_over_the_methods": [-1.5, -0.7], "free_energy_of_reaction_eV": 2.77}}}}, {"cell": 3, "atoms_M_and_X": [92, 62], "chosen_for": "low products", "outcome": "The path has one saddle.", "over_the_free_gas_and_the_bare_film_eV": {"before the top": {"r²SCAN+rVV10": 0.31, "r²SCAN": 0.43, "rev-vdW-DF2": 0.34, "PBE0-D3(BJ)": 0.22}, "top": {"r²SCAN+rVV10": 2.32, "r²SCAN": 2.44, "rev-vdW-DF2": 2.33, "PBE0-D3(BJ)": 2.2}, "products": {"r²SCAN+rVV10": -0.08, "r²SCAN": 0.04, "rev-vdW-DF2": 0.0, "PBE0-D3(BJ)": -0.23}}, "barrier_eV": {"r²SCAN+rVV10": 2.01, "r²SCAN": 2.0, "rev-vdW-DF2": 1.99, "PBE0-D3(BJ)": 1.97}, "r²SCAN+rVV10": {"zero-point_energies_to_add_eV": {"before the top": 0.15, "top": 0.12, "products": 0.27}, "top's_imaginary_wavenumber_with_the_rest_of_the_film_held_per_cm": 1113, "bare_film": {"M's_neighbours_Å": "O 1.61, O 1.66, O 1.68, N 1.70", "X's_neighbours_Å": "Si 1.67, Si 1.68", "angles_at_X_from_M_degrees": [89], "distances_Å": {"M–X": 1.68}, "Bader_charges": {"M": 3.18, "X": -1.63}, "gap_at_Γ_eV": {"r²SCAN+rVV10": 3.21, "PBE0-D3(BJ)": 4.96}}, "before the top": {"distances_Å": {"M–X": 1.68, "M–Y": 2.59, "Y–H": 0.74, "X–H": 2.67}, "Bader_charges": {"M": 3.19, "X": -1.63, "Y": 0.02, "H": -0.03}, "Y's_neighbours_Å": "H 0.74", "gap_at_Γ_eV": {"r²SCAN+rVV10": 3.26, "PBE0-D3(BJ)": 5.01}}, "top": {"distances_Å": {"M–X": 1.94, "M–Y": 1.67, "Y–H": 1.11, "X–H": 1.14}, "Bader_charges": {"M": 3.15, "X": -1.55, "Y": -0.59, "H": 0.52}, "gap_at_Γ_eV": {"r²SCAN+rVV10": 3.26, "PBE0-D3(BJ)": 5.0}}, "products": {"distances_Å": {"M–X": 3.62, "M–Y": 1.46, "Y–H": 4.36, "X–H": 0.97}, "Bader_charges": {"M": 3.08, "X": -1.52, "Y": -0.67, "H": 0.68}, "Y's_neighbours_Å": "Si 1.46", "other_bonds_changed": {"made": {"O(X)–Si": 1}}, "gap_at_Γ_eV": {"r²SCAN+rVV10": 3.24, "PBE0-D3(BJ)": 4.99}}, "atoms_about_M_at_the_top_Å": "Si(M) 0.00 0.00 0.00; O -1.37 0.53 -0.66; H(Y) 0.15 -1.20 -1.15; O 0.72 1.26 0.88; N 0.16 -1.24 1.15; H(H) 0.94 -0.50 -1.48; O(X) 1.38 0.53 -1.25; Si 2.11 1.35 0.02; Si -1.19 1.43 -2.01; Si 1.38 -2.32 0.57; Si -0.04 -0.80 2.81; N 2.72 -1.64 -0.39; N -0.46 0.66 -3.34; N 3.50 0.70 0.79; N 0.58 -3.69 -0.20; N 2.28 2.89 -0.68; N 1.67 -1.24 -3.28; Si 1.10 3.31 -1.84; Si 2.91 -1.67 -2.18; Si 0.79 -0.04 -4.23; O 1.61 2.55 -3.14; N -0.39 -3.31 -3.02", "rates": {"25 °C": {"log10_prefactor_per_s": 13.0, "log10_rate_once_there_per_s": -21.0, "log10_rate_at_1_bar_per_s": -33.6, "its_range_over_the_methods": [-35.6, -31.5], "free_energy_of_reaction_eV": 0.5}, "400 °C": {"log10_prefactor_per_s": 12.6, "log10_rate_once_there_per_s": -2.4, "log10_rate_at_1_bar_per_s": -11.2, "its_range_over_the_methods": [-12.1, -10.3], "free_energy_of_reaction_eV": 0.98}, "900 °C": {"log10_prefactor_per_s": 12.4, "log10_rate_once_there_per_s": 3.8, "log10_rate_at_1_bar_per_s": -3.6, "its_range_over_the_methods": [-4.1, -3.1], "free_energy_of_reaction_eV": 1.62}}}}, {"cell": 3, "atoms_M_and_X": [99, 55], "chosen_for": "being typical", "outcome": "The path has one saddle. M and X stay bonded in the products.", "over_the_free_gas_and_the_bare_film_eV": {"before the top": {"r²SCAN+rVV10": -0.07, "r²SCAN": 0.05, "rev-vdW-DF2": -0.05, "PBE0-D3(BJ)": -0.12}, "top": {"r²SCAN+rVV10": 2.92, "r²SCAN": 3.05, "rev-vdW-DF2": 2.85, "PBE0-D3(BJ)": 2.79}, "products": {"r²SCAN+rVV10": 2.22, "r²SCAN": 2.34, "rev-vdW-DF2": 2.15, "PBE0-D3(BJ)": 2.02}}, "barrier_eV": {"r²SCAN+rVV10": 3.0, "r²SCAN": 2.99, "rev-vdW-DF2": 2.9, "PBE0-D3(BJ)": 2.91}, "r²SCAN+rVV10": {"zero-point_energies_to_add_eV": {"before the top": 0.09, "top": 0.16, "products": 0.28}, "top's_imaginary_wavenumber_with_the_rest_of_the_film_held_per_cm": 1113, "bare_film": {"M's_neighbours_Å": "O 1.59, O 1.60, O 1.64, N 1.73", "X's_neighbours_Å": "Si 1.60, Si 1.61", "angles_at_X_from_M_degrees": [145], "distances_Å": {"M–X": 1.6}, "Bader_charges": {"M": 3.23, "X": -1.65}, "gap_at_Γ_eV": {"r²SCAN+rVV10": 3.21, "PBE0-D3(BJ)": 4.96}}, "before the top": {"distances_Å": {"M–X": 1.6, "M–Y": 3.22, "Y–H": 0.75, "X–H": 3.16}, "Bader_charges": {"M": 3.23, "X": -1.65, "Y": -0.02, "H": 0.0}, "Y's_neighbours_Å": "H 0.75", "gap_at_Γ_eV": {"r²SCAN+rVV10": 3.25, "PBE0-D3(BJ)": 4.99}}, "top": {"distances_Å": {"M–X": 1.81, "M–Y": 1.56, "Y–H": 1.15, "X–H": 1.15}, "Bader_charges": {"M": 3.16, "X": -1.52, "Y": -0.58, "H": 0.51}, "other_bonds_changed": {"made": {"Si(M)–H(H)": 1}}, "gap_at_Γ_eV": {"r²SCAN+rVV10": 3.26, "PBE0-D3(BJ)": 5.01}}, "products": {"distances_Å": {"M–X": 1.86, "M–Y": 1.44, "Y–H": 2.97, "X–H": 0.99}, "Bader_charges": {"M": 3.1, "X": -1.53, "Y": -0.66, "H": 0.66}, "Y's_neighbours_Å": "Si 1.44", "gap_at_Γ_eV": {"r²SCAN+rVV10": 3.22, "PBE0-D3(BJ)": 4.98}}, "atoms_about_M_at_the_top_Å": "Si(M) 0.00 0.00 0.00; H(Y) -1.48 0.09 0.48; O 0.19 -1.19 1.14; O -0.55 0.92 -1.31; H(H) -1.03 1.01 1.00; N 1.62 -0.31 -0.72; O(X) 0.01 1.51 1.00; O -0.85 -1.98 -1.41; Si 1.74 0.33 -2.34; Si -0.08 2.36 -1.79; Si -0.61 -2.53 1.57; Si 0.75 2.07 2.40; N 0.31 0.58 3.39; O -3.08 0.69 -1.57; N -2.19 -2.73 0.92; N 0.38 3.64 -0.76; N -3.57 0.05 1.17; N 2.01 3.01 1.68; Si -4.11 0.22 -0.41; Si -3.51 -1.73 1.42; N -0.20 2.96 3.53", "rates": {"25 °C": {"log10_prefactor_per_s": 11.0, "log10_rate_once_there_per_s": -39.7, "log10_rate_at_1_bar_per_s": -44.6, "its_range_over_the_methods": [-46.7, -42.4], "free_energy_of_reaction_eV": 2.81}, "400 °C": {"log10_prefactor_per_s": 11.2, "log10_rate_once_there_per_s": -11.3, "log10_rate_at_1_bar_per_s": -16.2, "its_range_over_the_methods": [-17.1, -15.2], "free_energy_of_reaction_eV": 3.3}, "900 °C": {"log10_prefactor_per_s": 11.1, "log10_rate_once_there_per_s": -1.8, "log10_rate_at_1_bar_per_s": -6.6, "its_range_over_the_methods": [-7.1, -6.0], "free_energy_of_reaction_eV": 3.97}}}}], "run_times": ["r²SCAN+rVV10 relaxation of the film alone, in VASP, 3 runs (110 atoms): 224 to 251 s each on 16 vCPUs (AMD EPYC, Intel Xeon).", "a search for the reaction's paths with the learned potential PET-MAD and D3(BJ), 3 runs (112 atoms): 4,576 to 5,078 s each on 8 vCPUs (AMD EPYC).", "r²SCAN+rVV10 search for the saddle and its two sides, in VASP, with the learned potential PET-MAD choosing the steps, 6 runs (112 atoms): 1,136 to 3,478 s each on 16 vCPUs (AMD EPYC, Intel Xeon).", "r²SCAN+rVV10 relaxation of the products, in VASP, with the learned potential PET-MAD choosing the steps, 6 runs (112 atoms): 84 to 319 s each on 16 vCPUs (AMD EPYC).", "single points in r²SCAN+rVV10, then rev-vdW-DF2, then r²SCAN, then PBE0-D3(BJ), in VASP, 22 runs (2 to 112 atoms): 162 to 1,472 s each on 16 vCPUs (AMD EPYC, Intel Xeon).", "r²SCAN+rVV10 vibrations of the reacting atoms, by finite differences, in VASP, 24 runs (110 to 112 atoms): 293 to 2,132 s each on 16 vCPUs (AMD EPYC, Intel Xeon).", "r²SCAN+rVV10 single points with no spin, opposed spins and as a triplet, in VASP, 12 runs (112 atoms): 333 to 827 s each on 16 vCPUs (AMD EPYC, Intel Xeon).", "r²SCAN+rVV10 relaxation of the film once the gas is taken out, in VASP, with the learned potential PET-MAD choosing the steps, 6 runs (110 atoms): 125 to 266 s each on 16 vCPUs (AMD EPYC, Intel Xeon).", "r²SCAN+rVV10 relaxation and vibrations of the free gas, in VASP (2 atoms): 198 s on 16 vCPUs (AMD EPYC)."]}